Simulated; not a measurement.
{"material": "β-Al₀.₅In₀.₂₅Ga₁.₂₅O₃/β-Al₁.₂₅Ga₀.₇₅O₃ on β-Al₀.₂₅Ga₁.₇₅O₃(001)", "family": "junctions of β-Ga₂O₃'s alloys", "design": {"substrate": "beta-Al0.25Ga1.75O3", "face": "001", "first": "beta-Al0.5In0.25Ga1.25O3", "second": "beta-Al1.25Ga0.75O3"}, "junction": "β-Al₀.₅In₀.₂₅Ga₁.₂₅O₃/β-Al₁.₂₅Ga₀.₇₅O₃ on β-Al₀.₂₅Ga₁.₇₅O₃(001)", "structure": "β-gallia", "substrate": "β-Al₀.₂₅Ga₁.₇₅O₃", "face": "(001)", "method": {"program": "dft", "version": "0.2.0 for most permittivities and relaxations of superlattices", "settings": "PAW at 520 eV. Each layer is relaxed in r²SCAN as a strained bulk crystal. Its band edges are those of a dielectric-dependent hybrid, which is PBE0 with its share of exact exchange set once to the inverse of the layer's electronic permittivity in r²SCAN. r²SCAN adds the shifts from a finer k-mesh and from spin–orbit coupling. The potentials at the atoms of an r²SCAN superlattice line up the two layers, whose middles are held while the interfaces relax, and the barriers are the mean of its two interfaces'."}, "check_against_measurements": {"summary": "The barrier for electrons was compared with 10 measured junctions of β-(Al,Ga)₂O₃ on β-Ga₂O₃ (Bhuiyan et al., 2020, 2021 and 2023; Wakabayashi et al., 2018), each a valence offset from photoemission plus measured gaps, with up to 52% Al, which was rounded to eighths. Its mean error was 0.07 eV in a value and 0.12 eV in a change between two junctions, but nine of the ten come from one laboratory and are uncertain by 0.15 to 0.2 eV, and four are on (100), which isn't offered here since its calculated value depends by up to 0.2 eV on where the alloy's cell is cut. The barrier for holes, on which the type of alignment rests, failed its check, and the face's effect, alloys with In or more Al, other substrates and the gaps are unchecked.", "properties": {"barrier for electrons": {"bar": "met", "least_change_taken_as_resolved": "0.2 eV"}}, "failed": {"barrier for holes": "an error in a change of 0.133 eV, against a bar of 0.06 and 0.125 for predicting no change"}}, "warnings": "An alloy is one small ordered cell, the interfaces are undoped, and the atoms don't vibrate. Whether a layer could be grown, or would relax its strain, separate or take another structure, is untested.", "definitions": "The barrier for electrons is the second layer's conduction edge less the first's, and that for holes is the first's valence edge less the second's. Of the four methods, the last is the result, and the only one that the check against measurements speaks of. The substrate only sets the lattice in the plane. Strain is positive under tension, against a lattice that in an alloy is interpolated linearly between calculated ones.", "barriers_from_the_first_layer_into_the_second_eV": {"r²SCAN": {"electrons": 0.821, "holes": 0.051}, "HSE06": {"electrons": 0.801, "holes": 0.089}, "dielectric-dependent hybrid": {"electrons": 0.915, "holes": 0.288}, "that hybrid with spin–orbit coupling": {"electrons": 0.915, "holes": 0.288}}, "calculated_alignment": "straddling (type I)", "layers": [{"material": "β-Al₀.₅In₀.₂₅Ga₁.₂₅O₃", "is_an_ordered_model_of_an_alloy": true, "strains_along_the_cell_vectors_in_the_plane_percent": [-1.02, -1.02], "principal_strains_in_the_plane_percent": [-1.02, -1.02], "strain_along_the_growth_percent": 0.86, "mean_bonds_A": {"In–O": 2.129, "Al–O": 1.949, "Ga–O": 1.99, "Ga–O in tetrahedra": 1.843}, "electronic_permittivity_r2scan": 3.59, "share_of_exact_exchange": 0.278, "orbitals_of_the_edges_r2scan": {"valence": {"O 2p": 0.982, "Ga 3d": 0.009}, "conduction": {"O 2s": 0.295, "O 2p": 0.066, "In 5s": 0.138, "Al 3s": 0.075, "Ga 4s": 0.411, "Ga 4p": 0.01}}, "gap_eV": {"r²SCAN": 3.094, "HSE06": 4.196, "dielectric-dependent hybrid": 5.203, "that hybrid with spin–orbit coupling": 5.204}, "structure_before_relaxing_A": {"symbols": ["O", "O", "O", "O", "O", "O", "O", "O", "O", "O", "O", "O", "In", "Al", "Ga", "Al", "Ga", "Ga", "Ga", "Ga"], "cell": [[12.198, 0.0, 0.0], [0.0, 3.023, 0.0], [-1.354097, 0.0, 5.690951]], "positions": [[1.863719, 0.0, 0.626005], [7.962719, 1.5115, 0.626005], [5.702205, 0.0, 1.462575], [11.801205, 1.5115, 1.462575], [9.496006, 0.0, 2.486946], [3.397006, 1.5115, 2.486946], [1.347898, 0.0, 3.204006], [7.446898, 1.5115, 3.204006], [5.141698, 0.0, 4.228377], [-0.957302, 1.5115, 4.228377], [8.980184, 0.0, 5.064947], [2.881184, 1.5115, 5.064947], [7.625494, 0.0, 1.786959], [1.526494, 1.5115, 1.786959], [3.21841, 0.0, 3.903993], [9.31741, 1.5115, 3.903993], [10.82259, 0.0, 1.166645], [4.72359, 1.5115, 1.166645], [0.021313, 0.0, 4.524306], [6.120313, 1.5115, 4.524306]]}, "structure_after_relaxing_A": {"symbols": ["O", "O", "O", "O", "O", "O", "O", "O", "O", "O", "O", "O", "In", "Al", "Ga", "Al", "Ga", "Ga", "Ga", "Ga"], "cell": [[12.198, 0.0, 0.0], [0.0, 3.023, 0.0], [-1.35529, 0.0, 5.704516]], "positions": [[1.83881, 0.0, 0.680566], [8.064891, 1.5115, 0.492754], [5.537548, 0.0, 1.369573], [11.87396, 1.5115, 1.484822], [9.642679, 0.0, 2.625688], [3.28507, 1.5115, 2.442805], [1.297983, -0.0, 3.159358], [7.553576, 1.5115, 3.380815], [5.092226, -0.0, 4.164866], [-0.934905, 1.5115, 4.294964], [9.13695, 0.0, 5.103472], [2.79678, 1.5115, 4.99577], [7.607291, 0.0, 1.835928], [1.474174, 1.5115, 1.806971], [3.168427, -0.0, 3.834544], [9.436385, 1.5115, 4.00174], [10.872104, 0.0, 1.204416], [4.540871, 1.5115, 1.076432], [0.059049, 0.0, 4.582326], [6.083236, 1.5115, 4.507355]]}}, {"material": "β-Al₁.₂₅Ga₀.₇₅O₃", "is_an_ordered_model_of_an_alloy": true, "strains_along_the_cell_vectors_in_the_plane_percent": [1.86, 2.2], "principal_strains_in_the_plane_percent": [1.86, 2.2], "strain_along_the_growth_percent": -1.1, "mean_bonds_A": {"Al–O": 1.952, "Al–O in tetrahedra": 1.796, "Ga–O in tetrahedra": 1.849}, "electronic_permittivity_r2scan": 3.27, "share_of_exact_exchange": 0.306, "orbitals_of_the_edges_r2scan": {"valence": {"O 2p": 0.98, "Al 3p": 0.006, "Ga 4p": 0.007}, "conduction": {"O 2s": 0.305, "O 2p": 0.062, "Al 3s": 0.247, "Ga 4s": 0.377}}, "gap_eV": {"r²SCAN": 3.965, "HSE06": 5.086, "dielectric-dependent hybrid": 6.406, "that hybrid with spin–orbit coupling": 6.407}, "structure_before_relaxing_A": {"symbols": ["O", "O", "O", "O", "O", "O", "O", "O", "O", "O", "O", "O", "Al", "Al", "Al", "Al", "Al", "Ga", "Ga", "Ga"], "cell": [[12.198, 0.0, 0.0], [0.0, 3.023, 0.0], [-1.356136, 0.0, 5.455792]], "positions": [[1.863495, 0.0, 0.600137], [7.962495, 1.5115, 0.600137], [5.701681, 0.0, 1.402139], [11.800681, 1.5115, 1.402139], [9.495115, 0.0, 2.384181], [3.396115, 1.5115, 2.384181], [1.34675, 0.0, 3.071611], [7.44575, 1.5115, 3.071611], [5.140183, 0.0, 4.053654], [-0.958817, 1.5115, 4.053654], [8.978369, 0.0, 4.855655], [2.879369, 1.5115, 4.855655], [7.624853, 0.0, 1.713119], [1.525853, 1.5115, 1.713119], [3.217011, 0.0, 3.742673], [9.316011, 1.5115, 3.742673], [10.822172, 0.0, 1.118437], [4.723172, 1.5115, 1.118437], [0.019692, 0.0, 4.337355], [6.118692, 1.5115, 4.337355]]}, "structure_after_relaxing_A": {"symbols": ["O", "O", "O", "O", "O", "O", "O", "O", "O", "O", "O", "O", "Al", "Al", "Al", "Al", "Al", "Ga", "Ga", "Ga"], "cell": [[12.198, 0.0, 0.0], [0.0, 3.023, 0.0], [-1.424619, 0.0, 5.461456]], "positions": [[1.760746, 0.0, 0.641743], [7.90791, 1.5115, 0.625101], [5.767199, 0.0, 1.435273], [11.769643, 1.5115, 1.413314], [9.472149, 0.0, 2.343993], [3.313379, 1.5115, 2.370609], [1.329025, 0.0, 3.079949], [7.474878, 1.5115, 3.093376], [5.020346, 0.0, 4.022249], [-1.068435, 1.5115, 4.027453], [9.02043, 0.0, 4.876323], [2.867001, 1.5115, 4.829412], [7.634719, 0.0, 1.724742], [1.457033, 1.5115, 1.728372], [3.165473, 0.0, 3.724419], [9.287171, 1.5115, 3.753422], [10.83909, 0.0, 1.141029], [4.740585, 1.5115, 1.143721], [-0.067182, 0.0, 4.326753], [6.042652, 1.5115, 4.313305]]}}], "superlattice": {"thicknesses_A": {"β-Al₀.₅In₀.₂₅Ga₁.₂₅O₃": 14.3, "β-Al₁.₂₅Ga₀.₇₅O₃": 13.7}, "atoms_held": [1, 4, 7, 10, 13, 16, 19, 21, 23, 25, 26, 28, 31, 34, 37, 39, 41, 44, 46, 48, 51, 53, 54, 56, 58, 60, 63, 66, 69, 72, 75, 78, 80, 82, 85, 88, 91, 93, 95, 98], "structure_before_relaxing_A": {"symbols": ["O", "O", "O", "O", "O", "O", "O", "O", "O", "O", "O", "O", "O", "O", "O", "O", "O", "O", "O", "O", "O", "O", "O", "O", "O", "O", "O", "O", "O", "O", "In", "In", "In", "Al", "Al", "Al", "Ga", "Ga", "Al", "Al", "Ga", "Ga", "Ga", "Ga", "Ga", "Ga", "Ga", "Ga", "Ga", "Ga", "O", "O", "O", "O", "O", "O", "O", "O", "O", "O", "O", "O", "O", "O", "O", "O", "O", "O", "O", "O", "O", "O", "O", "O", "O", "O", "O", "O", "O", "O", "Al", "Al", "Al", "Al", "Al", "Al", "Al", "Al", "Al", "Al", "Al", "Al", "Ga", "Ga", "Ga", "Ga", "Ga", "Ga", "Ga", "Ga"], "cell": [[12.198, 0.0, 0.0], [0.0, 3.023, 0.0], [5.248228, 0.0, 27.91493]], "positions": [[1.83881, 0.0, 0.680566], [12.68152, 0.0, 6.385082], [11.32623, 0.0, 12.089598], [8.064891, 1.5115, 0.492754], [6.709601, 1.5115, 6.19727], [5.354311, 1.5115, 11.901786], [5.537548, 0.0, 1.369573], [4.182258, 0.0, 7.074089], [2.826968, 0.0, 12.778605], [11.87396, 1.5115, 1.484822], [10.51867, 1.5115, 7.189338], [9.16338, 1.5115, 12.893854], [9.642679, 0.0, 2.625688], [8.287389, 0.0, 8.330204], [6.932099, 0.0, 14.03472], [3.28507, 1.5115, 2.442805], [1.92978, 1.5115, 8.147321], [12.77249, 1.5115, 13.851837], [1.297983, 0.0, 3.159358], [12.140693, 0.0, 8.863874], [7.553576, 1.5115, 3.380815], [6.198286, 1.5115, 9.085331], [5.092226, 0.0, 4.164866], [3.736936, 0.0, 9.869382], [11.263095, 1.5115, 4.294964], [9.907805, 1.5115, 9.99948], [9.13695, 0.0, 5.103472], [7.78166, 0.0, 10.807988], [2.79678, 1.5115, 4.99577], [13.63949, 1.5115, 10.700286], [7.607291, 0.0, 1.835928], [6.252001, 0.0, 7.540444], [4.896711, 0.0, 13.24496], [1.474174, 1.5115, 1.806971], [12.316884, 1.5115, 7.511487], [10.961594, 1.5115, 13.216003], [3.168427, 0.0, 3.834544], [1.813137, 0.0, 9.53906], [9.436385, 1.5115, 4.00174], [8.081095, 1.5115, 9.706256], [10.872104, 0.0, 1.204416], [9.516814, 0.0, 6.908932], [8.161524, 0.0, 12.613448], [4.540871, 1.5115, 1.076432], [3.185581, 1.5115, 6.780948], [14.028291, 1.5115, 12.485464], [12.257049, 0.0, 4.582326], [10.901759, 0.0, 10.286842], [6.083236, 1.5115, 4.507355], [4.727946, 1.5115, 10.211871], [9.858211, 0.0, 17.633761], [8.433592, 0.0, 23.095217], [3.807375, 1.5115, 17.617119], [14.580756, 1.5115, 23.078575], [13.864664, 0.0, 18.427291], [12.440045, 0.0, 23.888747], [7.669108, 1.5115, 18.405332], [6.244489, 1.5115, 23.866788], [5.371614, 0.0, 19.336011], [16.144995, 0.0, 24.797467], [11.410844, 1.5115, 19.362627], [9.986225, 1.5115, 24.824083], [10.851109, 0.0, 14.610511], [9.42649, 0.0, 20.071967], [8.001871, 0.0, 25.533423], [4.798962, 1.5115, 14.623938], [15.572343, 1.5115, 20.085394], [14.147724, 1.5115, 25.54685], [14.54243, 0.0, 15.552811], [13.117811, 0.0, 21.014267], [11.693192, 0.0, 26.475723], [8.453649, 1.5115, 15.558015], [7.02903, 1.5115, 21.019471], [5.604411, 1.5115, 26.480927], [6.344514, 0.0, 16.406885], [4.919895, 0.0, 21.868341], [15.693276, 0.0, 27.329797], [12.389085, 1.5115, 16.359974], [10.964466, 1.5115, 21.82143], [9.539847, 1.5115, 27.282886], [3.534184, 0.0, 18.71676], [14.307565, 0.0, 24.178216], [9.554498, 1.5115, 18.72039], [8.129879, 1.5115, 24.181846], [12.687557, 0.0, 15.254981], [11.262938, 0.0, 20.716437], [9.838319, 0.0, 26.177893], [6.611255, 1.5115, 15.283984], [5.186636, 1.5115, 20.74544], [15.960017, 1.5115, 26.206896], [6.738555, 0.0, 18.133047], [5.313936, 0.0, 23.594503], [12.83805, 1.5115, 18.135739], [11.413431, 1.5115, 23.597195], [9.454902, 0.0, 15.857315], [8.030283, 0.0, 21.318771], [6.605664, 0.0, 26.780227], [3.366736, 1.5115, 15.843867], [14.140117, 1.5115, 21.305323], [12.715498, 1.5115, 26.766779]]}, "structure_after_relaxing_A": {"symbols": ["O", "O", "O", "O", "O", "O", "O", "O", "O", "O", "O", "O", "O", "O", "O", "O", "O", "O", "O", "O", "O", "O", "O", "O", "O", "O", "O", "O", "O", "O", "In", "In", "In", "Al", "Al", "Al", "Ga", "Ga", "Al", "Al", "Ga", "Ga", "Ga", "Ga", "Ga", "Ga", "Ga", "Ga", "Ga", "Ga", "O", "O", "O", "O", "O", "O", "O", "O", "O", "O", "O", "O", "O", "O", "O", "O", "O", "O", "O", "O", "O", "O", "O", "O", "O", "O", "O", "O", "O", "O", "Al", "Al", "Al", "Al", "Al", "Al", "Al", "Al", "Al", "Al", "Al", "Al", "Ga", "Ga", "Ga", "Ga", "Ga", "Ga", "Ga", "Ga"], "cell": [[12.198, 0.0, 0.0], [0.0, 3.023, 0.0], [5.248228, 0.0, 27.91493]], "positions": [[1.83116, 0.0, 0.712469], [12.68152, 0.0, 6.385082], [11.349521, 0.0, 12.079764], [8.09682, 1.5115, 0.480488], [6.709601, 1.5115, 6.19727], [5.345254, 1.5115, 11.886037], [5.544472, 0.0, 1.440409], [4.182258, 0.0, 7.074089], [2.799895, -0.0, 12.740247], [11.870079, 1.5115, 1.48229], [10.51867, 1.5115, 7.189338], [9.184553, 1.5115, 12.885196], [9.645424, 0.0, 2.630419], [8.287389, 0.0, 8.330204], [6.891081, -0.0, 13.971591], [3.282874, 1.5115, 2.456882], [1.92978, 1.5115, 8.147321], [12.776316, 1.5115, 13.877714], [1.295714, 0.0, 3.168805], [12.140693, 0.0, 8.863874], [7.55508, 1.5115, 3.378435], [6.198286, 1.5115, 9.085331], [5.087078, 0.0, 4.191195], [3.736936, 0.0, 9.869382], [11.262592, 1.5115, 4.295678], [9.907805, 1.5115, 9.99948], [9.13695, 0.0, 5.103472], [7.784382, -0.0, 10.802114], [2.79678, 1.5115, 4.99577], [13.623077, 1.5115, 10.691498], [7.620365, -0.0, 1.821869], [6.252001, 0.0, 7.540444], [4.853969, -0.0, 13.210791], [1.469374, 1.5115, 1.835502], [12.316884, 1.5115, 7.511487], [10.991282, 1.5115, 13.200002], [3.174577, 0.0, 3.842592], [1.813137, 0.0, 9.53906], [9.432132, 1.5115, 4.002778], [8.081095, 1.5115, 9.706256], [10.863973, -0.0, 1.206866], [9.516814, 0.0, 6.908932], [8.165628, -0.0, 12.598707], [4.562334, 1.5115, 1.110979], [3.185581, 1.5115, 6.780948], [13.99799, 1.5115, 12.478812], [12.257049, 0.0, 4.582326], [10.90442, -0.0, 10.277731], [6.083236, 1.5115, 4.507355], [4.724157, 1.5115, 10.198971], [9.872995, 0.0, 17.636064], [8.433592, 0.0, 23.095217], [3.786203, 1.5115, 17.627579], [14.580756, 1.5115, 23.078575], [13.864664, 0.0, 18.427291], [12.44007, 0.0, 23.900261], [7.669108, 1.5115, 18.405332], [6.237569, 1.5115, 23.863231], [5.371614, 0.0, 19.336011], [16.158608, 0.0, 24.803892], [11.410844, 1.5115, 19.362627], [9.980675, 1.5115, 24.814013], [10.847566, -0.0, 14.568124], [9.42649, 0.0, 20.071967], [7.982049, -0.0, 25.525002], [4.786074, 1.5115, 14.763944], [15.572343, 1.5115, 20.085394], [14.161471, 1.5115, 25.520136], [14.517583, -0.0, 15.493073], [13.117811, 0.0, 21.014267], [11.663365, -0.0, 26.485896], [8.499079, 1.5115, 15.573404], [7.02903, 1.5115, 21.019471], [5.636037, 1.5115, 26.5227], [6.377128, 0.0, 16.438222], [4.919895, 0.0, 21.868341], [15.714957, -0.0, 27.314954], [12.390511, 1.5115, 16.344683], [10.964466, 1.5115, 21.82143], [9.472077, 1.5115, 27.240067], [3.534184, 0.0, 18.71676], [14.320803, 0.0, 24.178521], [9.554498, 1.5115, 18.72039], [8.11102, 1.5115, 24.183748], [12.656, -0.0, 15.221519], [11.262938, 0.0, 20.716437], [9.810502, -0.0, 26.152286], [6.666465, 1.5115, 15.336051], [5.186636, 1.5115, 20.74544], [15.987069, 1.5115, 26.216928], [6.748914, 0.0, 18.153746], [5.313936, 0.0, 23.594503], [12.829736, 1.5115, 18.130308], [11.413431, 1.5115, 23.597195], [9.48818, 0.0, 15.848538], [8.030283, 0.0, 21.318771], [6.63585, 0.0, 26.848252], [3.29768, 1.5115, 15.881057], [14.140117, 1.5115, 21.305323], [12.709339, 1.5115, 26.69787]]}}, "run_times": ["r²SCAN relaxation of a strained layer in the DFT code, 2 runs (20 atoms): 33 to 35 s each on 16 vCPUs (AMD EPYC).", "r²SCAN bands and permittivity of a strained layer in the DFT code, 2 runs (20 atoms): 58 to 82 s each on 16 vCPUs (AMD EPYC).", "r²SCAN, HSE06, dielectric-dependent hybrid and spin–orbit levels of a strained layer in the DFT code, 2 runs (20 atoms): 75 to 90 s each on 16 vCPUs (AMD EPYC).", "r²SCAN relaxation of the superlattice (100 atoms): 73 s on 16 vCPUs (AMD EPYC)."]}